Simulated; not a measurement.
{"series": "Exchange of thd in Mg(thd)2 with a co-reactant, in the gas", "what_changes": "the co-reactant", "about": "These values are gathered from the members' own records, and the series may have further members that aren't given here. A pair of members is compared in the methods that have both. The methods disagree on it if two put it in opposite orders, each by more than any stated margin, and it's otherwise too close to tell if one is within that margin. Signs are counted likewise. A percentage is null where the mean size is within the margin. Agreement between methods doesn't show that they're right.", "quantities": [{"quantity": "the reaction's enthalpy at 298 K, in kJ/mol", "methods_and_checks": ["Single points, in Gaussian bases, on PBE0-D3(BJ) structures, with shared vibrational and spin–orbit terms. CCSD(T) is in a triple-zeta basis, with MP2's correction to quadruple zeta. A member may never have been made. The check that follows covers only the members that are marked as within it. On 30 measured exchange enthalpies (nearly all the mean, per ligand, of replacing all of a centre's halides, methyls or hydrides with HF or water), ωB97M-V is off by a mean of 5 kJ/mol (11%), and passes the marks that were set beforehand."], "members": [{"member": "HF, which leaves F on the centre and gives H–thd", "ωB97M-V": 71.8, "PBE0-D3(BJ)": 70.4, "r²SCAN-D4": 70.5, "ωB97M(2)": 72.9}, {"member": "NH3, which leaves NH2 on the centre and gives H–thd", "ωB97M-V": 195.0, "PBE0-D3(BJ)": 192.9, "r²SCAN-D4": 197.6, "ωB97M(2)": 195.7}, {"member": "H2O, which leaves OH on the centre and gives H–thd", "ωB97M-V": 137.8, "PBE0-D3(BJ)": 136.9, "r²SCAN-D4": 137.8, "ωB97M(2)": 138.4}], "agreement": {"margin": 4.0, "all methods": {"on_each_member's_sign": {"agree": 3, "disagree": 0}, "on_each_pair's_order": {"agree": 3, "disagree": 0}}, "PBE0-D3(BJ) against ωB97M-V": {"on_each_member's_sign": {"agree": 3, "disagree": 0}, "on_each_pair's_order": {"agree": 3, "disagree": 0}, "mean_difference": -1.47, "mean_absolute_difference_as_percent_of_the_mean_size": 1.1, "mean_absolute_difference_in_changes_between_members_as_percent_of_their_mean_size": 1.0}, "r²SCAN-D4 against ωB97M-V": {"on_each_member's_sign": {"agree": 3, "disagree": 0}, "on_each_pair's_order": {"agree": 3, "disagree": 0}, "mean_difference": 0.433, "mean_absolute_difference_as_percent_of_the_mean_size": 1.0, "mean_absolute_difference_in_changes_between_members_as_percent_of_their_mean_size": 3.2}, "ωB97M(2) against ωB97M-V": {"on_each_member's_sign": {"agree": 3, "disagree": 0}, "on_each_pair's_order": {"agree": 3, "disagree": 0}, "mean_difference": 0.8, "mean_absolute_difference_as_percent_of_the_mean_size": 0.6, "mean_absolute_difference_in_changes_between_members_as_percent_of_their_mean_size": 0.4}}}]}